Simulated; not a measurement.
{"formula": "Ba3CrTi2O9", "space_group": "C2/m", "property": "altermagnetism and spin splitting", "method": {"name": "r²SCAN+U (U = 1 eV on Cr and 1.4 eV on Ti)", "program": "dft", "known_error": "Its classing of a given order agreed with a second analysis for all 137 antiferromagnets in our tests, so it is as sure as the calculated order and structure."}, "notes": ["The remaining notes are on the crystal's structure and ground state.", "r²SCAN+U can choose the wrong magnetic order, or give one to a crystal that really has none.", "With a U, an order of the d orbitals can distort a crystal far more than it really does."], "structure": {"cell": {"a": 9.765, "b": 5.601, "c": 6.883, "beta": 90.5}, "sites": [["Ba", "2a", 0, 0, 0], ["Ba", "4i", 0.3336, 0, 0.6647], ["Cr", "2c", 0, 0, 0.5], ["Ti", "4i", 0.3311, 0, 0.168], ["O", "2b", 0, 0.5, 0], ["O", "4e", 0.25, 0.25, 0], ["O", "4i", 0.1705, 0, 0.3314], ["O", "8j", 0.0802, 0.2438, 0.6626]], "relaxed_in": "r²SCAN+U (U = 1 eV on Cr and 1.4 eV on Ti)", "starting_structure": "a calculated one from the Alexandria database"}, "values": {"is_altermagnet": false, "largest_spin_moment_within_a_sphere_μB": 1.72}, "ground_state": {"method": "r²SCAN+U", "program": "dft", "energy_above_hull_meV_per_atom": 42, "magnetic_order": "antiferromagnetic"}, "notes_on_the_results": {"notes": ["In the calculated order, spins are parallel out to 5.60 Å, and opposed in all of the Cr–Cr pairs at 5.63 Å and in all at 6.88 Å. The real crystal's pattern can be another.", "It isn't an altermagnet, since a translation takes one spin's atoms to the other's, which makes the two spins' bands the same at every k-point. None of the orders that were searched is one.", "The remaining notes are on the crystal's structure and ground state.", "The crystal's structure is within 0.1 Å of space group P-3m1.", "The crystal's relaxation began in space group P-3m1 with 15 atoms in the primitive cell, and didn't keep that symmetry.", "In our tests on oxides of tetravalent or pentavalent Cr, so narrow a gap in r²SCAN with a U was typically a quarter of HSE06's. So it may be several times too narrow, though the only one that we could set against measurement was too wide."]}}